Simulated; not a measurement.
{"formula": "MnP2S6", "space_group": "C2/c", "property": "magnetic ground state among collinear orders", "method": {"name": "r²SCAN", "program": "dft", "known_error": "On insulators without a U in our tests, it told rightly whether a magnet has a net moment or is an antiferromagnet in 124 of 135, missed measured ordered moments by 0.4 μB on average, and gave an order to 9 of 22 that really have none. Its competing phases and elements may have used any of our builds. Put on one zero, their energies agreed within 0.13 meV per atom in nine of ten, but about one magnetic run in fifty ended in another state."}, "notes": ["The moments are spins alone, and a site's is that within a sphere whose radius is about 0.4 of its atom's shortest bond."], "caution": "Some of these results are doubtful; see the notes after them.", "structure": {"cell": {"a": 12.748, "b": 12.557, "c": 5.707, "beta": 116.45}, "sites": [["Mn", "4e", 0, 0.2166, 0.25], ["P", "8f", 0.2199, 0.4163, 0.6491], ["S", "8f", 0.1087, 0.0848, 0.1243], ["S", "8f", 0.1328, 0.2867, 0.6692], ["S", "8f", 0.1524, 0.4402, 0.2389]], "relaxed_in": "r²SCAN", "starting_structure": "a calculated one from the Alexandria database"}, "values": {"magnetic_order": "antiferromagnetic", "kind_of_order_is_decided_in_this_method": true, "net_moment_μB_per_formula_unit": 0.0, "site_moments_μB": {"Mn": [4.18, -4.18]}, "list_of_orders": [{"order": "the ground state's order (spins opposed in none of the Mn–Mn pairs at 5.71 Å, all at 5.77 Å and all at 6.14 Å)", "energy_meV_per_magnetic_atom": -12.7}, {"order": "spins opposed in all of the Mn–Mn pairs at 5.71 Å, all at 5.77 Å and half at 6.14 Å", "energy_meV_per_magnetic_atom": -12.4}, {"order": "spins opposed in none of the Mn–Mn pairs at 5.71 Å, all at 5.77 Å and none at 6.14 Å", "energy_meV_per_magnetic_atom": -12.2}, {"order": "spins opposed in none of the Mn–Mn pairs at 5.71 Å, half at 5.77 Å and none at 6.14 Å", "energy_meV_per_magnetic_atom": -10.6}, {"order": "parallel spins", "energy_meV_per_magnetic_atom": 0}]}, "ground_state": {"method": "r²SCAN", "program": "dft", "energy_above_hull_meV_per_atom": 63}, "notes_on_the_results": {"notes": ["By their coarse meshes of k-points, the list's energies can be several meV off.", "Another structure of this formula, one from Alexandria in space group C2, lies 13 meV per atom below the crystal.", "Spins are parallel out to 5.71 Å, and opposed in all of the Mn–Mn pairs at 5.77 Å and in all at 6.14 Å. The spins form alternating (110) layers, 3.7 to 4.8 Å apart.", "This is the lowest state found from nine collinear starts. The list's distances and energies, per Mn, are from rougher runs with fewer k-points, on the structure relaxed from parallel spins. With the full k-points, and relaxed only where that promised a gain, this state lies 12.8 meV per Mn below parallel spins. Relaxing this order promised next to no gain, so its structure is the one to which the parallel start relaxed. The list leaves out further states, from −8.6 up.", "Without a U, the gap in r²SCAN of a compound with moments on an open d shell can be several times too narrow."]}}